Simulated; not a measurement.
{"formula": "C4H6PtS6", "space_group": "P2_1/c", "property": "spin–orbit splittings at the band edges", "method": {"name": "r²SCAN with spin–orbit coupling", "program": "dft", "known_error": "In our tests on 11 semiconductors with no atom heavier than tellurium, r²SCAN's split-off energies were typically 5% under the measured ones (in Carrier and Wei, arXiv:cond-mat/0403409), while its gaps are usually too narrow, and its spin splittings have had only one test against measurement (Sakano et al., arXiv:1205.3005)."}, "notes": ["The bands, and so the gap, were made self-consistent with spin–orbit coupling, with no atom moved.", "The crystal has an inversion, which with time reversal keeps every level twofold, so no band's spins are split.", "Coordinates of k are in the reciprocal axes of the conventional cell."], "caution": "The crystal's structure or ground state is in some doubt; see the notes after the results.", "structure": {"cell": {"a": 5.83, "b": 6.16, "c": 14.9, "beta": 113.02}, "sites": [["Pt", "2a", 0, 0, 0], ["C", "4e", 0.1895, 0.0849, 0.7663], ["C", "4e", 0.4282, 0.0004, 0.8416], ["H", "4e", 0.0508, 0.1019, 0.7985], ["H", "4e", 0.1146, -0.0244, 0.7039], ["H", "4e", 0.2208, 0.2432, 0.7403], ["S", "4e", 0.2258, 0.1866, 0.5146], ["S", "4e", 0.3251, 0.6682, 0.6189], ["S", "4e", 0.4238, 0.7498, 0.384]], "relaxed_in": "r²SCAN+rVV10", "starting_structure": "a measured one from the Crystallography Open Database"}, "values": {"r²SCAN_gap_without_the_coupling_eV": 1.19, "r²SCAN_gap_with_the_coupling_eV": 1.17, "valence_top_at": "near k = (0.5, 0.08, 0)", "conduction_bottom_at": "near k = (0.5, 0.35, 0)", "valence_spin_splitting_meV": 0, "valence_spin_splitting_coefficient_α_eV_Å": 0, "conduction_spin_splitting_meV": 0, "conduction_spin_splitting_coefficient_α_eV_Å": 0}, "ground_state": {"method": "r²SCAN+rVV10", "program": "dft", "energy_above_hull_meV_per_atom": 102, "magnetic_order": "none"}, "notes_on_the_results": {"notes": ["Without the coupling, neither edge is a threefold level that lies clear of the other bands, so no split-off energy is given.", "The remaining notes are on the crystal's structure and ground state.", "In our tests on crystals of molecules, so narrow a gap in r²SCAN+rVV10 was typically 25 to 40% narrower than HSE06's."]}, "run_times": {"this_property": ["r²SCAN single point (34 atoms, 18 k-points): 14 s on 4 vCPUs (Intel Xeon).", "r²SCAN single point (34 atoms, 80 k-points): 11 s on 16 vCPUs (Intel Xeon).", "r²SCAN single point with band energies, 3 runs (34 atoms, 18 k-points): from 10 s (bands at 30 k-points) to 19 s (bands at 52 k-points) on 16 vCPUs, summing to 42 s.", "r²SCAN+SOC single point with band energies (34 atoms, 18 k-points, with a search for the band edges over many further k-points): 35 s on 16 vCPUs (AMD EPYC).", "Together these used 24 vCPU-minutes."]}}